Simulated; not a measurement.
{"material": "amorphous SiO₂/largely crystalline HfO₂ with an oxide layer of 75% Mg and 25% Ca", "family": "dipole layers between amorphous silica and largely crystalline hafnia", "design": {"dopant": "Mg", "codopant": "Ca", "share": 25}, "added_cations_1e14_per_cm2": {"Ca": 1.81, "Mg": 5.44}, "method": "Learned potentials made this structure. NEP89 quenched the two films, and PET-MAD relaxed them, and then, with every mass set to 25 u, melted the middle of the stack at 5000 K, held it at 3200 K for 4.5 ps, cooled it to 1400 K in 9 ps and then to 100 K, and relaxed it. r²SCAN at 500 eV (PAW, Γ point, dipole correction) then relaxed it for up to 12 steps, towards 0.12 eV/Å. Atoms tagged 0 stayed where the potentials put them, and those tagged 2 moved as one body. The undoped stacks' and crystalline oxides' values were calculated beforehand in the DFT code, with the same PAW files. A threshold shift is the vacuum step of a blank, which is the same stack with a layer of HfO₂, less this stack's.", "check_against_measurements": "This method missed its check: for six elements, differences between mean shifts were 0.32 V off, where 0.25 was allowed and predicting no change gives 0.44. That supports a large change's direction, and not its size. The other quantities are unchecked. No measured shift was compared for Ca.", "limits": "There is no silicon channel, gate metal or fixed charge, and the layer was put at the interface by hand. The potentials have no explicit long-range electrostatics. PET-MAD's energies favour large dipoles more than r²SCAN's do, so it probably exaggerates differences between layers. The slab's free faces can set its gap. The melt's height is fixed by an assumed volume for each oxide, which the added thickness mostly repeats.", "note": "This is one small glass. Its step scatters from glass to glass by 0.6 to 1.2 V, depending on the layer, so only the mean of many is a prediction. A state's shares are as the DFT code divides it among the atoms, and another division would give other shares.", "zero_of_the_shifts": "The blank only adds HfO₂ to HfO₂, which should shift nothing, yet its vacuum step lies 0.26 ± 0.05 V from that of the stack with no layer, for an unknown cause. So the zero of these shifts is unsure by about that much, and those from the blank were mostly more negative than the measured ones.", "threshold_shift_of_all_cells_V": {"mean": -0.391, "standard_error": 0.074, "cells": 128, "mean_from_the_stack_with_no_layer": -0.126}, "r2SCAN": {"vacuum_step_hafnia_less_silica_eV": -0.03, "slab_gap_eV": 3.46, "highest_filled_state_shares": {"Si": 0.0, "O": 0.96, "Hf": 0.04, "Mg": 0.0, "Ca": 0.0}, "lowest_empty_state_shares": {"Si": 0.03, "O": 0.51, "Hf": 0.4, "Mg": 0.02, "Ca": 0.03}, "threshold_shift_V": -1.514, "largest_force_left_eV_per_angstrom": 0.072, "dopants": {"Ca": {"effective_coordination_number": 5.2, "oxygen_bond_angstrom": 2.366, "share_of_its_oxygens_on_Si": 0.18, "share_of_its_oxygens_on_Hf": 1.0}, "Mg": {"effective_coordination_number": 4.24, "oxygen_bond_angstrom": 2.01, "share_of_its_oxygens_on_Si": 0.88, "share_of_its_oxygens_on_Hf": 0.25}}, "Si_O_Si_bridges": 39, "oxygens_on_one_Si": 18, "O_O_bonds": 0}, "structure_from_the_learned_potentials": {"cell_angstrom": [10.5, 10.5, 28.0], "elements": "Si O Si Si Si O O O O Si O O Si O O O O O Si O O Si O O Si Si O Si O Si O O O O Si O O Si O Si O O O Si Si O Si Si Si O Si O O O Si O O O O O O O O Si O O O O O Si O O Hf O Hf O O O O O O Hf O O O Hf Hf O Hf O O Hf Hf Hf O O Hf O Hf O O Hf Hf Hf O Hf O O O Hf O O Hf Hf Hf O O O O O O Hf O O Hf O O O O O O O O O O Hf O O Hf Hf O O O O Mg O Mg O Ca O O Mg O O O Ca Mg Mg O Mg", "tags": "0000100111000100000111001101100111011011100001101100001110011011110010002212121222122121222221112111211221222211221221211221112222211111121111111111111111111111", "positions_angstrom": [[8.664, 9.329, 6.174], [10.185, 8.838, 6.114], [7.684, 6.596, 6.028], [7.259, 2.282, 8.454], [7.9, 8.866, 11.657], [2.057, 10.131, 6.096], [5.978, 1.662, 7.66], [2.787, 5.632, 11.308], [4.987, 6.888, 12.092], [2.781, 2.385, 9.001], [9.453, 3.037, 5.181], [3.985, 9.291, 7.571], [4.941, 5.082, 6.201], [10.118, 10.205, 9.502], [10.035, 4.465, 7.43], [1.264, 8.725, 8.159], [8.048, 9.364, 7.695], [1.68, 3.224, 8.227], [7.469, 8.053, 8.494], [0.662, 9.519, 13.505], [3.722, 7.304, 9.601], [1.857, 9.055, 12.544], [6.226, 5.941, 5.684], [8.746, 0.332, 5.564], [5.291, 4.297, 9.062], [4.154, 6.345, 10.834], [8.416, 2.32, 7.338], [9.118, 0.732, 10.259], [4.185, 3.159, 9.162], [5.539, 1.998, 6.114], [4.389, 0.881, 5.844], [8.447, 5.464, 11.31], [10.129, 7.505, 10.009], [7.626, 1.079, 9.525], [3.386, 0.126, 6.885], [2.293, 1.928, 10.475], [0.508, 4.73, 9.89], [2.026, 5.938, 6.048], [8.51, 10.394, 11.524], [6.164, 5.615, 15.934], [6.81, 3.683, 9.085], [6.88, 1.986, 5.191], [7.811, 8.13, 5.426], [4.512, 8.522, 8.872], [0.859, 4.606, 8.344], [9.649, 2.181, 10.558], [5.605, 2.388, 12.693], [1.22, 8.806, 6.538], [1.878, 6.043, 12.579], [5.254, 5.201, 10.396], [9.922, 4.499, 5.801], [8.8, 5.603, 5.406], [1.813, 5.718, 7.649], [5.887, 7.891, 8.353], [9.57, 6.609, 11.333], [2.072, 4.845, 13.658], [6.511, 9.208, 12.364], [4.932, 5.23, 7.804], [3.539, 5.602, 5.582], [1.53, 9.093, 10.918], [4.257, 9.008, 17.75], [0.9, 5.006, 5.285], [4.671, 9.674, 10.02], [0.51, 8.827, 9.62], [7.612, 8.436, 10.079], [8.883, 7.803, 12.296], [4.967, 3.49, 5.89], [1.839, 7.519, 5.795], [0.358, 6.233, 12.214], [8.409, 1.913, 5.767], [7.998, 6.759, 7.642], [3.024, 1.074, 8.129], [6.316, 5.381, 21.293], [7.428, 3.631, 21.003], [5.051, 7.27, 18.752], [10.149, 0.128, 20.805], [9.02, 2.557, 15.171], [7.758, 1.882, 22.817], [5.547, 5.318, 14.454], [4.95, 1.878, 22.769], [10.148, 3.624, 20.801], [3.652, 0.128, 22.392], [5.2, 1.431, 11.461], [2.18, 0.127, 21.0], [7.43, 0.133, 21.004], [8.651, 1.347, 16.65], [1.064, 1.878, 21.282], [10.452, 0.512, 16.511], [1.066, 8.878, 21.285], [2.508, 8.879, 22.815], [2.507, 1.881, 22.808], [8.904, 3.628, 22.39], [1.066, 5.377, 21.283], [2.261, 5.09, 17.605], [1.105, 5.162, 19.178], [5.481, 1.475, 14.057], [6.317, 8.882, 21.291], [2.942, 2.353, 15.045], [5.361, 3.647, 18.576], [9.42, 5.392, 17.79], [4.9, 0.131, 20.809], [9.558, 6.527, 16.27], [0.444, 9.361, 15.489], [8.903, 0.13, 22.392], [7.76, 5.379, 22.819], [0.112, 3.614, 14.669], [10.202, 1.879, 22.762], [4.95, 5.38, 22.768], [2.178, 7.128, 21.001], [6.314, 1.881, 21.292], [5.41, 6.916, 16.682], [7.598, 6.327, 15.756], [3.652, 7.127, 22.393], [3.65, 3.628, 22.392], [5.584, 0.045, 18.319], [10.147, 7.127, 20.801], [4.95, 8.878, 22.765], [4.521, 3.629, 12.817], [2.507, 5.378, 22.814], [3.481, 3.629, 18.054], [8.642, 2.538, 18.112], [8.906, 7.128, 22.393], [7.76, 8.884, 22.819], [0.918, 2.143, 19.12], [10.174, 3.676, 18.72], [7.046, 0.069, 16.918], [4.899, 7.128, 20.808], [10.202, 5.376, 22.758], [4.899, 3.628, 20.81], [2.179, 3.63, 20.997], [10.202, 8.873, 22.761], [10.023, 5.415, 14.773], [3.168, 6.835, 18.18], [5.964, 5.464, 19.144], [6.051, 1.86, 19.109], [4.024, 0.55, 15.091], [4.396, 1.012, 16.956], [7.428, 7.132, 21.008], [3.315, 7.913, 16.307], [3.716, 4.171, 14.575], [6.317, 8.803, 19.146], [9.146, 8.532, 15.829], [3.211, 9.972, 12.712], [3.183, 5.729, 15.834], [6.147, 5.142, 12.437], [0.946, 3.716, 16.734], [4.751, 8.592, 12.964], [2.397, 7.557, 13.054], [2.04, 1.65, 17.35], [6.966, 3.239, 12.437], [1.133, 7.58, 16.276], [8.759, 3.566, 11.77], [10.475, 3.32, 12.76], [2.423, 9.847, 15.832], [4.682, 8.966, 14.926], [6.891, 8.588, 15.679], [3.513, 0.487, 11.022], [0.822, 3.146, 11.0], [5.951, 4.218, 16.729], [6.262, 0.065, 10.689]]}, "structure_after_r2SCAN": {"cell_angstrom": [10.5, 10.5, 28.0], "elements": "Si O Si Si Si O O O O Si O O Si O O O O O Si O O Si O O Si Si O Si O Si O O O O Si O O Si O Si O O O Si Si O Si Si Si O Si O O O Si O O O O O O O O Si O O O O O Si O O Hf O Hf O O O O O O Hf O O O Hf Hf O Hf O O Hf Hf Hf O O Hf O Hf O O Hf Hf Hf O Hf O O O Hf O O Hf Hf Hf O O O O O O Hf O O Hf O O O O O O O O O O Hf O O Hf Hf O O O O Mg O Mg O Ca O O Mg O O O Ca Mg Mg O Mg", "tags": "0000100111000100000111001101100111011011100001101100001110011011110010002212121222122121222221112111211221222211221221211221112222211111121111111111111111111111", "positions_angstrom": [[8.664, 9.329, 6.174], [10.185, 8.838, 6.114], [7.684, 6.596, 6.028], [7.259, 2.282, 8.454], [7.973, 8.941, 11.625], [2.057, 10.131, 6.096], [5.978, 1.662, 7.66], [2.847, 5.682, 11.309], [5.063, 7.024, 12.001], [2.796, 2.4, 8.986], [9.453, 3.037, 5.181], [3.985, 9.291, 7.571], [4.941, 5.082, 6.201], [10.156, 10.283, 9.414], [10.035, 4.465, 7.43], [1.264, 8.725, 8.159], [8.048, 9.364, 7.695], [1.68, 3.224, 8.227], [7.469, 8.053, 8.494], [0.792, 9.711, 13.474], [3.698, 7.321, 9.574], [1.934, 9.181, 12.486], [6.226, 5.941, 5.684], [8.746, 0.332, 5.564], [5.303, 4.313, 9.061], [4.2, 6.4, 10.814], [8.416, 2.32, 7.338], [9.195, 0.799, 10.233], [4.197, 3.176, 9.14], [5.539, 1.998, 6.114], [4.389, 0.881, 5.844], [8.47, 5.576, 11.328], [10.126, 7.584, 9.99], [7.678, 1.12, 9.535], [3.386, 0.126, 6.885], [2.344, 1.962, 10.467], [0.516, 4.752, 9.884], [2.026, 5.938, 6.048], [8.656, 10.428, 11.494], [6.433, 5.972, 15.759], [6.815, 3.695, 9.052], [6.88, 1.986, 5.191], [7.811, 8.13, 5.426], [4.512, 8.522, 8.872], [0.859, 4.606, 8.344], [9.739, 2.236, 10.553], [5.725, 2.557, 12.585], [1.22, 8.806, 6.538], [1.941, 6.165, 12.558], [5.295, 5.262, 10.356], [9.922, 4.499, 5.801], [8.8, 5.603, 5.406], [1.813, 5.718, 7.649], [5.887, 7.891, 8.353], [9.612, 6.704, 11.333], [2.198, 5.022, 13.676], [6.597, 9.349, 12.313], [4.932, 5.23, 7.804], [3.539, 5.602, 5.582], [1.534, 9.173, 10.881], [4.605, 9.4, 17.604], [0.9, 5.006, 5.285], [4.72, 9.697, 9.995], [0.521, 8.895, 9.604], [7.635, 8.455, 10.072], [8.939, 7.888, 12.306], [4.967, 3.49, 5.89], [1.839, 7.519, 5.795], [0.431, 6.322, 12.146], [8.409, 1.913, 5.767], [7.998, 6.759, 7.642], [3.024, 1.074, 8.129], [6.694, 5.886, 21.154], [7.805, 4.136, 20.864], [5.41, 7.707, 18.62], [10.527, 0.634, 20.666], [9.225, 2.884, 15.168], [8.136, 2.387, 22.678], [5.783, 5.587, 14.309], [5.327, 2.384, 22.63], [10.526, 4.129, 20.662], [4.029, 0.633, 22.253], [5.282, 1.568, 11.377], [2.557, 0.633, 20.861], [7.807, 0.638, 20.865], [8.945, 1.674, 16.647], [1.442, 2.383, 21.143], [10.757, 0.856, 16.464], [1.444, 9.383, 21.146], [2.885, 9.384, 22.676], [2.884, 2.386, 22.669], [9.282, 4.134, 22.251], [1.444, 5.882, 21.144], [2.549, 5.516, 17.47], [1.394, 5.647, 19.021], [5.684, 1.661, 13.951], [6.694, 9.388, 21.152], [3.195, 2.631, 14.978], [5.672, 4.114, 18.469], [9.598, 5.749, 17.669], [5.278, 0.636, 20.67], [9.781, 6.858, 16.147], [0.689, 9.667, 15.477], [9.281, 0.636, 22.253], [8.138, 5.885, 22.68], [0.329, 3.905, 14.632], [10.579, 2.384, 22.623], [5.328, 5.885, 22.629], [2.556, 7.633, 20.862], [6.691, 2.387, 21.154], [5.71, 7.273, 16.535], [7.85, 6.7, 15.51], [4.03, 7.633, 22.254], [4.027, 4.133, 22.253], [5.869, 0.494, 18.259], [10.524, 7.632, 20.662], [5.328, 9.383, 22.626], [4.676, 3.822, 12.752], [2.885, 5.883, 22.675], [3.797, 4.084, 17.921], [9.0, 2.867, 18.1], [9.284, 7.634, 22.254], [8.138, 9.39, 22.68], [1.27, 2.623, 19.015], [10.474, 4.116, 18.615], [7.292, 0.474, 16.819], [5.276, 7.634, 20.67], [10.58, 5.882, 22.619], [5.276, 4.134, 20.671], [2.557, 4.135, 20.858], [10.58, 9.379, 22.622], [10.233, 5.7, 14.675], [3.525, 7.21, 18.06], [6.337, 5.927, 19.007], [6.383, 2.339, 18.968], [4.274, 0.843, 15.099], [4.628, 1.407, 16.922], [7.806, 7.637, 20.87], [3.604, 8.256, 16.212], [3.945, 4.454, 14.503], [6.655, 9.264, 19.018], [9.384, 8.888, 15.82], [3.303, 10.056, 12.594], [3.474, 6.107, 15.676], [6.388, 5.315, 12.32], [1.227, 4.112, 16.623], [4.843, 8.73, 12.903], [2.449, 7.681, 12.986], [2.318, 2.063, 17.254], [7.094, 3.363, 12.294], [1.377, 7.872, 16.208], [8.905, 3.671, 11.745], [10.618, 3.477, 12.738], [2.675, 10.154, 15.762], [4.901, 9.256, 14.814], [7.138, 8.982, 15.585], [3.614, 0.579, 10.971], [0.926, 3.196, 11.009], [6.273, 4.605, 16.61], [6.299, 0.12, 10.676]]}, "run_times": ["melt and quench of 2 cells with the learned potential PET-MAD, 64 runs (160 atoms): 2,763 to 6,867 s each on 4 vCPUs (AMD EPYC).", "r²SCAN relaxation, 128 runs (160 atoms): 96 to 1,149 s each on 16 vCPUs (AMD EPYC, Intel Xeon).", "HSE06 single point, 4 runs (160 atoms): 396 to 776 s each on 16 vCPUs (AMD EPYC, Intel Xeon)."]}